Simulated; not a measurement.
{"formula": "Rb2BaCdBi2", "space_group": "Pmc2_1", "property": "effective masses", "method": {"name": "r²SCAN+rVV10 without spin–orbit coupling or phonons, as the bare bands' conductivity masses, averaged over each edge's carriers at 300 K", "program": "The DFT code and BoltzTraP2 26.3.1", "known_error": "Our tests don't cover masses that fail their checks, or that are from a gap under 0.1 eV."}, "notes": ["The remaining notes are on the crystal's structure and ground state.", "Without spin–orbit coupling, the gap in r²SCAN+rVV10 of a compound of Pb, Bi or Po can be far wider than the real one, as it is in PbTe and Bi₂Te₃."], "caution": "Some of these results are doubtful; see the notes after them.", "structure": {"cell": {"a": 5.21, "b": 10.326, "c": 8.655}, "sites": [["Rb", "2a", 0, 0.1594, 0], ["Rb", "2b", 0.5, 0.0759, 0.3176], ["Ba", "2a", 0, 0.4566, 0.3364], ["Cd", "2b", 0.5, 0.3279, 0.6833], ["Bi", "2a", 0, 0.1899, 0.5936], ["Bi", "2b", 0.5, 0.3907, 0.0497]], "relaxed_in": "r²SCAN+rVV10", "starting_structure": "a calculated one, made by putting other elements into a structure from the Materials Project or the Crystallography Open Database and relaxing it with the learned potential PET-OMat"}, "values": {"electron_mass_mₑ": null, "hole_mass_mₑ": null}, "ground_state": {"method": "r²SCAN+rVV10", "program": "dft", "energy_above_hull_meV_per_atom": 0, "magnetic_order": "none"}, "notes_on_the_results": {"notes": ["Carrier masses, by BoltzTraP2 on the DFT code's bands in r²SCAN+rVV10 without spin–orbit coupling, whose gap is 0.09 eV. They are averaged over the carriers in all of a band edge's valleys at 300 K, with one relaxation time. Below, k is in the reciprocal axes of the conventional cell. The figures in these notes are only a guide, and aren't given as values.", "Electrons, whose edge lies at Γ: 0.052 mₑ along a, 0.059 along c and 0.13 along b, with a harmonic mean of 0.068. Their density-of-states mass, with all bands and valleys, is 0.060 mₑ. At the edge's own wavevector, the next band lies 1.24 eV higher. Among the states within 0.1 eV of the edge, that vertical distance falls to about 1.11 eV.", "Holes, whose edge lies at the zone-boundary point k = (0, 0.5, 0): 0.42 mₑ along a, 0.63 along c and 8.58 along b, with a harmonic mean of 0.74. Their density-of-states mass, with all bands and valleys, is 1.23 mₑ. At the edge's own wavevector, the next band lies 0.21 eV lower. Among the states within 0.1 eV of the edge, that vertical distance falls to zero.", "With a gap under 0.1 eV the masses are unsure, since a slight error in the levels could close it, or change a light mass greatly."]}, "run_times": {"this_property": ["r²SCAN+rVV10 single point with band energies, 6 runs (12 atoms, 108 k-points): from 20 s (bands at 254 k-points) to 2.4 min (bands at 320 k-points) on 16 vCPUs, summing to 7.2 min.", "BoltzTraP2, band interpolation and Boltzmann transport (12 atoms, 5 bands, 533 irreducible k-points): 11 s on 4 vCPUs (AMD EPYC).", "Together these used 1.9 vCPU-hours."]}}